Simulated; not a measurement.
{"formula": "Au7Sb3", "space_group": "Immm", "property": "optical response and colour of a metal", "method": {"name": "r²SCAN", "program": "dft", "known_error": "In our tests on 21 metals, its reflectance near 633 nm missed the measured one by 4 percentage points in the median, but by 19 to 28 in copper, TiN and AuAl₂, and in an earlier test by 38 in VN."}, "notes": ["The spectrum is that of independent particles, without local fields or spin–orbit coupling. The free electrons' damping isn't calculated, but taken as 0.1 eV. The transitions between bands are smeared by 0.1 eV, and their lifetimes, which would smooth peaks and dips, are left out.", "A reflectance is a flat surface's at normal incidence, and the colour is that of its mirror reflection in daylight. They and ε are means over polarisations. The film is free-standing and has that mean ε, and the sunlight is AM1.5G. The sphere is far smaller than the wavelength, and a value for a range is a mean over photon energy.", "r²SCAN puts the filled d bands of Au too high, so any transitions from them begin too low, in a true metal by some tenths of an eV.", "The lowest plasmon is taken as the first energy at which ε₁ rises through zero with an ε₂ under 2, or under 5 if that zero is sharp. The strongest peak of energy loss can lie far higher. Over 8 eV ε₁ often grazes zero, so the plasmon can be many eV wide, and another zero could have counted. Its energy hasn't been tested against measurement."], "caution": "The crystal's structure or ground state is in some doubt; see the notes after the results.", "values": {"unscreened_plasma_energy_of_free_electrons_eV": 6.52, "least_unscreened_plasma_energy_over_polarisations_eV": 5.89, "polarisation_of_plasmon_and_onset": "along a", "lowest_plasmon_eV": 8.99, "interband_onset_eV": null, "reflectance_percent": {"450 nm": 76, "550 nm": 79, "633 nm": 80, "650 nm": 80}, "permittivity_at_633_nm": {"ε1": -26, "ε2": 21}, "interband_ε2": {"0.5 eV": 115, "0.75 eV": 79, "1 eV": 63, "1.25 eV": 50, "1.5 eV": 34, "2 eV": 20, "3 eV": 8.3, "5 eV": 4.2}, "plasmonic_quality_−ε1/ε2_at_633_nm": 1.2, "colour_CIELAB": {"L*": 91, "a*": 0, "b*": 2, "C*": 2}, "sunlight_absorbed_by_an_opaque_piece_percent": 19, "daylight_through_a_10_nm_film_percent": 18, "width_of_hyperbolic_range_eV": 0.0, "absorption_of_a_small_sphere_in_water_um2_per_um3": {"400 to 700 nm": 10, "700 to 1350 nm": 1.9}, "mean_interband_ε2_from_800_to_2500_nm": 64}, "structure": {"cell": {"a": 3.948, "b": 5.559, "c": 19.887}, "sites": [["Au", "2a", 0, 0, 0], ["Au", "4i", 0, 0, 0.4011], ["Au", "4j", 0.5, 0, 0.0988], ["Au", "4j", 0.5, 0, 0.3022], ["Sb", "2d", 0.5, 0, 0.5], ["Sb", "4i", 0, 0, 0.1961]], "relaxed_in": "r²SCAN", "starting_structure": "a calculated one from the Alexandria database"}, "ground_state": {"method": "r²SCAN", "program": "dft", "energy_above_hull_meV_per_atom": 56, "magnetic_order": "none"}, "notes_on_the_results": {"notes": ["The free electrons' plasma energy is 6.52 eV (7.3 along a, 6.3 along b and 5.9 along c). The plasmon is given for light polarised along a, where the crystal conducts best. With the transitions between bands, the lowest plasmon lies at 8.99 eV, where that polarisation's ε₁ rises through zero and ε₂, with the free electrons' part, is 1.6.", "For light polarised along a, the ε₂ of the transitions between bands is already over 1 at 0.3 eV, the lowest energy that is looked at, so no onset is given. A clear window, in which it stays under 1 just above the plasmon, is looked for only where the plasmon lies under 5 eV.", "At 633 nm, depending on the polarisation, it reflects 82% along a, 81% along b and 77% along c, a contrast of 6 points by the unrounded values.", "The absorption of a small sphere of it in water has no strong, clear peak between 0.5 and 5 eV, but rises to 123 μm² per μm³ by 5 eV. The sphere's plasmon needs ε₁ near −3.5 and a small ε₂.", "The remaining notes are on the crystal's structure and ground state.", "The crystal's relaxation moved far from the starting structure.", "The crystal's relaxation began in space group C2/m with 10 atoms in the primitive cell, and ended within 0.03 Å of the higher symmetry of space group Immm."]}, "run_times": {"this_property": ["r²SCAN single point with independent-particle optics (10 atoms, 336 k-points, 168-point k-mesh for the optics, 153 bands, k·p interpolation between the k-points): 81 s on 16 vCPUs (Intel Xeon)."]}}